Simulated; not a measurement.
{"formula": "CsTmCdTe3", "space_group": "Cmcm", "property": "relaxed structure and ground state", "method": {"name": "rev-vdW-DF2", "program": "VASP 6.6.1", "in_general": "The crystal is relaxed with density functional theory in VASP, a plane-wave PAW code, using rev-vdW-DF2, a nonlocal van der Waals functional, with spin. DFT starts from a learned potential's guess (PET-MAD or PET-OMat) where that lies near the starting structure, and from the starting structure too where the guess goes far. A few collinear magnetic orders are tried wherever a moment survives, and the relaxation keeps the starting symmetry unless such an order lowers it. All this is at 0 K, for perfectly ordered crystals, without zero-point energy, spin–orbit coupling or a Hubbard U. VASP gives the energies, forces and stresses, and our own optimiser moves the atoms and the cell, with the stress corrected for the finite cutoff.", "caveats": ["Tm's empty 4f level may really lie below the conduction band, and narrow the gap.", "Holding 4f in the core can leave false steps in formation energy against La and Lu, which keep it in the valence. We haven't measured them in rev-vdW-DF2. A frozen 4f shell overstates the lanthanides' contraction. In our r²SCAN tests against measured cells, insulators' volumes were typically 2% too large with Pr or Nd and 1 to 2% too small with Dy to Tm, against 0.5% too large with Y, La or Lu.", "Spin–orbit coupling, which is left out, may narrow this gap. In our tests on 257 tellurides, pooled over methods from PBE and r²SCAN to hybrids and G₀W₀, it took 0.2 eV off the gap in the median, and up to 0.6.", "Our PAW files hold the 4f electrons of Tm in the core, as those of a trivalent ion, so its 4f moments and levels are left out unless a method treats that shell by name."]}, "notes": ["Tm is calculated as trivalent, with its 4f electrons held in the core, so their moment and levels are left out."], "values": {"volume_Å3_per_atom": 36.24, "density_g_per_cm3": 6.09, "formation_energy_eV_per_atom": -1.072, "band_gap_eV": 1.44, "least_direct_gap_eV": 1.44, "magnetic_order_without_4f_moments": "none"}, "structure": {"cell": {"a": 4.453, "b": 16.73, "c": 11.675}, "sites": [["Cs", "4c", 0, 0.2497, 0.25], ["Tm", "4a", 0, 0, 0], ["Cd", "4c", 0, 0.5416, 0.25], ["Te", "4c", 0, 0.9347, 0.25], ["Te", "8f", 0, 0.3757, 0.5419]], "relaxed_in": "rev-vdW-DF2", "starting_structure": "a measured one from the Crystallography Open Database", "before_relaxation": {"space_group": "Cmcm", "cell": {"a": 4.457, "b": 16.824, "c": 11.696}, "sites": [["Cs", "4c", 0, 0.2519, 0.25], ["Tm", "4a", 0, 0, 0], ["Cd", "4c", 0, 0.5409, 0.25], ["Te", "4c", 0, 0.9363, 0.25], ["Te", "8f", 0, 0.3774, 0.5439]]}}, "measured": ["Measured at an unlisted temperature: a = 4.457 Å, b = 16.824 Å and c = 11.696 Å (Liu et al., Inorganic Chemistry, 2008; COD 4304180). The relaxed volume is 0.8% smaller. In the measured cell, the relaxed fractional coordinates put every atom within 0.04 Å of its measured place."], "notes_on_the_results": {"notes": ["Relaxed CsTmCdTe₃: space group Cmcm, 12 atoms in the primitive cell, 36.24 Å³ per atom, 6.09 g/cm³", "Neighbours: Cs has 8 Te (2 at 3.81, 4 at 3.91 and 2 at 4.01 Å). Tm has 6 Te (4 at 3.09 and 2 at 3.12 Å) [TmTe₆ octahedron, angles 85 to 95°]. Cd has 4 Te (2 at 2.80 and 2 at 2.86 Å) [CdTe₄ tetrahedron, angles 102 to 121°]. Te1 has 2 Cd at 2.86 Å, 2 Tm at 3.12 Å and 2 Cs at 3.81 Å. Te2 has 1 Cd at 2.80 Å, 2 Tm at 3.09 Å and 3 Cs (2 at 3.91 and 1 at 4.01 Å). The shortest Tm–Cd distance is 3.74 Å.", "Formation energy: −1.072 eV per atom, from bcc Cs (space group Im-3m), hcp Tm (space group P6_3/mmc), hcp Cd (space group P6_3/mmc) and trigonal Te (space group P3_121).", "Holding 4f in the core can leave false steps in formation energy against La and Lu, which keep it in the valence. We haven't measured them in rev-vdW-DF2. A frozen 4f shell overstates the lanthanides' contraction. In our r²SCAN tests against measured cells, insulators' volumes were typically 2% too large with Pr or Nd and 1 to 2% too small with Dy to Tm, against 0.5% too large with Y, La or Lu. Tm's empty 4f level may really lie below the conduction band, and narrow the gap.", "Magnetism: no moments survive from a start with parallel spins. Tm's 4f moment is left out, since its 4f electrons are held in the core.", "Band gap (rev-vdW-DF2): 1.44 eV, direct, at Γ. The conduction bands are as low at the zone-boundary point k = (0, 1, 0), to within 0.01 eV. Spin–orbit coupling, which is left out, may narrow this gap. In our tests on 257 tellurides, pooled over methods from PBE and r²SCAN to hybrids and G₀W₀, it took 0.2 eV off the gap in the median, and up to 0.6. Here k is in the reciprocal axes of the conventional cell."]}, "run_times": {"this_calculation": ["VASP, rev-vdW-DF2 single point (12 atoms, 12 k-points, spin-polarised, light settings): 60 s on 16 vCPUs (Intel Xeon).", "The learned potential PET-OMat, finite-difference Hessian to precondition DFT's relaxation, 2 runs (12 atoms): 8 to 10 s each on 4 vCPUs (AMD EPYC).", "VASP, rev-vdW-DF2 relaxation, 2 runs (12 atoms): 3.2 min (12 k-points, 4 steps) and 4.9 min (81 k-points, 3 steps) on 16 vCPUs (Intel Xeon).", "VASP, rev-vdW-DF2 single point with band energies (12 atoms, 24 k-points, bands at 56 k-points): 3.0 min on 16 vCPUs (AMD EPYC).", "Together these used 3.3 vCPU-hours."]}}